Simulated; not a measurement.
{"formula": "TiRh3", "space_group": "Pm-3m", "property": "relaxed structure and ground state", "method": {"name": "optB88-vdW", "program": "VASP 6.6.1", "in_general": "The crystal is relaxed with density functional theory in VASP, a plane-wave PAW code, using optB88-vdW, a nonlocal van der Waals functional, with spin. DFT starts from a learned potential's guess (PET-MAD or PET-OMat) where that lies near the starting structure, and from the starting structure too where the guess goes far. A few collinear magnetic orders are tried wherever a moment survives, and the relaxation keeps the starting symmetry unless such an order lowers it. All this is at 0 K, for perfectly ordered crystals, without zero-point energy, spin–orbit coupling or a Hubbard U. VASP gives the energies, forces and stresses, and our own optimiser moves the atoms and the cell, with the stress corrected for the finite cutoff."}, "structure": {"cell": {"a": 3.846}, "sites": [["Ti", "1a", 0, 0, 0], ["Rh", "3c", 0, 0.5, 0.5]], "relaxed_in": "optB88-vdW", "starting_structure": "a measured one from the Crystallography Open Database", "before_relaxation": {"space_group": "Pm-3m", "cell": {"a": 3.822}, "sites": [["Ti", "1a", 0, 0, 0], ["Rh", "3c", 0, 0.5, 0.5]]}}, "values": {"volume_Å3_per_atom": 14.22, "density_g_per_cm3": 10.41, "formation_energy_eV_per_atom": -0.646, "band_gap_eV": 0.0, "magnetic_order": "none"}, "measured": ["Measured at an unlisted temperature: a = 3.822 Å (Transactions of the American Institute of Mining, Metallurgical and Petroleum Engineers 215, 976, 1959; COD 1537861). The relaxed volume is 1.9% larger."], "notes_on_the_results": {"notes": ["Relaxed TiRh₃: space group Pm-3m, 4 atoms in the primitive cell, 14.22 Å³ per atom, 10.41 g/cm³", "Neighbours: Ti has 12 Rh at 2.72 Å [cuboctahedron]. Rh has 4 Ti at 2.72 Å and 8 Rh at 2.72 Å [cuboctahedron]. The shortest Ti–Ti distance is 3.85 Å.", "Formation energy: −0.646 eV per atom, from hcp Ti (space group P6_3/mmc) and fcc Rh (space group Fm-3m).", "Magnetism: no moments. No lower state came from starting with parallel or opposed spins.", "Band gap (optB88-vdW): none, so it is a metal. The density of states at the Fermi level, averaged over about 0.1 eV, is 0.91 per eV per atom."]}, "run_times": {"this_calculation": ["VASP, optB88-vdW single point, 9 runs (light settings): from 15 s (4 atoms, 500 k-points) to 99 s (8 atoms, 6×6×6 k-mesh, spin-polarised) on 16 vCPUs, summing to 6.2 min.", "The learned potential PET-OMat, finite-difference Hessian to precondition DFT's relaxation, 2 runs (4 atoms): 6 to 7 s each on 4 vCPUs (Intel Xeon).", "VASP, optB88-vdW relaxation, 2 runs (4 atoms, 3 steps): 49 s (500 k-points) and 1.9 min (2,048 k-points) on 16 vCPUs (AMD EPYC).", "VASP, optB88-vdW single point with band energies (4 atoms, 686 k-points, bands at 85 k-points): 37 s on 16 vCPUs (AMD EPYC).", "Together these used 2.6 vCPU-hours."]}}